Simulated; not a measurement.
{"what": "Decomposition of WOF2 in the gas", "formula": "WOF2", "about": "The first step by which one uncharged molecule falls into two, in the gas, which competes with atomic layer deposition. Routes of several steps, chains of radicals, reactions between molecules and those on surfaces weren't searched, and any of them can be far faster. The molecule is a precursor, a co-reactant or a possible by-product of a cycle that deposits a conductor, and may never have been made. Formulas show which atoms are joined, and no multiple bonds.", "method": {"program": "The DFT code, in Gaussian basis sets, with all electrons and scalar relativity (X2C), but for the values that are marked as in plane waves.", "search": "The learned potential OrbMol-v2 searched each species' shapes, conformers and spins. It also ranked the breaking of every bond outside a ring, and the usual eliminations, in which an atom or group moves through a ring of up to six to another that then leaves. It sought the saddles of up to six with low products. DFT followed the loss of each ligand from a metal, and what the potential found likeliest of the rest. Retro-ene steps, those that break two bonds of a ring, and most within one alkyl group weren't searched.", "structures": "The lowest few forms of each low spin, and the saddles, were relaxed in PBE0-D3(BJ), which also gave the harmonic vibrations. That used x2c-TZVPPall on C and H, and the energies' basis on other atoms.", "energies": "Single points on those structures, each with a search for lower electronic states, in x2c-TZVPPall (quadruple zeta from K on) with added diffuse functions, and with no counterpoise correction. Open shells are unrestricted, and so is a singlet where that lowers it. Each species has the spin that is lowest in ωB97M-V, which is the main method, and a saddle has the molecule's. ωB97M(2) is a double hybrid, which can fail badly for a partly filled d shell.", "CCSD(T)": "On restricted Hartree–Fock orbitals, in x2c-TZVPPall, plus MP2's change on going to x2c-QZVPPall with added diffuse functions. Hf to Hg instead have cc-pwCVTZ-PP and cc-pwCVQZ-PP, with core potentials. The valence is correlated, with any shells just under it. It isn't extrapolated to a complete basis.", "plane_waves": "Four functionals that are used on metals' surfaces are shown for comparison, and enter no rate. They are PAW single points on the same structures and spins, with 10 Å or more between periodic images, and cutoffs centred on 510 or 570 eV. RPBE has no dispersion, and optB88-vdW is close kin to rev-vdW-DF2, so their agreement shows little.", "thermal_terms": "An ideal gas of rigid rotors with unscaled harmonic vibrations, in one conformer. The entropy of modes under about 100 cm⁻¹ is damped by Grimme's formula. All the methods share these terms, and the spin–orbit shift.", "charges_and_bond_orders": "Intrinsic charges come from the DFT code's own form of intrinsic atomic orbitals, and bond orders are Wiberg–Mayer indices in similar orbitals.", "rates": "A channel with a saddle has transition-state theory's rate, with no tunnelling. One without is a rough ceiling, as no path was calculated: the equilibrium constant, times the rate at which its products would rejoin at every collision of hard spheres 5 Å across. That ceiling and kT/h cap every channel. A barrier to rejoining, a change of spin or the need to line up can make the real rate lower by powers of ten. Each is then slowed to 100 Pa of N2 by Lindemann and Hinshelwood's formula, with strong collisions and harmonic states. They're forward rates alone, and an error of 10 kJ/mol changes one 8-fold at 300 °C. The shared entropies' error can be tenfold too, and isn't in the spread."}, "check_against_measurements": "On 30 measured transition metals' bond enthalpies (nearly all to F, Cl or methyl, and none of them to Zr or Hf), ωB97M-V is off by a mean of 18 kJ/mol (4.8%), and passes the marks that were set beforehand. Against 5 measured rates of silanes' and aluminium alkyls' eliminations at high pressure, the rates were off by a mean factor of 18.1 in ωB97M-V, 19.8 in PBE0-D3(BJ) and 86.0 in r²SCAN-D4. As free-energy barriers, in ωB97M-V, 8 differences between them of over 0.2 eV (0.68 on average) were 29% off, and 100% had the right sign. So ωB97M-V missed our pass mark (tenfold, with differences under 50% off and 85% right in sign). No transition metal's rate was checked, nor the slowing at low pressure.", "searched": {"starts_of_the_molecule": 42, "channels_ranked_by_the_learned_potential": 3, "saddles_sought": 0, "saddles_that_it_found": 0}, "doubts": ["Some of these results are doubtful; see the notes after them."], "channels": [{"reaction": "WOF2 → WOF + F", "how": "a ligand leaves the metal", "products_less_the_molecule": {"enthalpy_at_298_K_kJ_per_mol": {"ωB97M-V": 587.2, "PBE0-D3(BJ)": 560.7, "r²SCAN-D4": 587.0, "ωB97M(2)": 588.1, "CCSD(T)": 584.8}, "agreement": "They agree on its sign, and span 27 kJ/mol, or 5% of ωB97M-V's.", "the_same_in_plane_waves": {"rev-vdW-DF2": 626.9, "r²SCAN+rVV10": 591.1, "optB88-vdW": 619.8, "RPBE": 574.7}, "spin–orbit_shift_within_those_kJ_per_mol (self-consistent two-component PBE0's)": 1.1, "PBE0-D3(BJ)_entropy_at_298_K_and_1_bar_J_per_mol_K": 145}, "spin": "Reaching the products' lowest spins needs a change of spin, whose crossing wasn't calculated.", "ceiling_on_the_forward_rate_at_300_°C": {"log10_per_s_in_100_Pa_of_N2": {"ωB97M-V": -39.3, "PBE0-D3(BJ)": -37.0, "r²SCAN-D4": -39.3, "ωB97M(2)": -39.4, "CCSD(T)": -39.1}, "in_ωB97M-V": {"at_high_pressure": {"log10_per_s": -35.9, "Arrhenius_energy_kJ_per_mol": 586, "log10_of_the_prefactor_per_s": 17.4}, "log10_of_the_share_of_10_Pa_of_this_reactant_that_this_step_alone_would_split_at_equilibrium": -20.9}}}, {"reaction": "WOF2 → WF2 + O", "how": "a ligand leaves the metal", "products_less_the_molecule": {"enthalpy_at_298_K_kJ_per_mol": {"ωB97M-V": 707.3, "PBE0-D3(BJ)": 726.2, "r²SCAN-D4": 780.7, "ωB97M(2)": 744.3, "CCSD(T)": 738.1}, "agreement": "They agree on its sign, and span 73 kJ/mol, or 10% of ωB97M-V's.", "the_same_in_plane_waves": {"rev-vdW-DF2": 794.7, "r²SCAN+rVV10": 782.7, "optB88-vdW": 783.4, "RPBE": 758.7}, "spin–orbit_shift_within_those_kJ_per_mol (self-consistent two-component PBE0's)": -5.2, "PBE0-D3(BJ)_entropy_at_298_K_and_1_bar_J_per_mol_K": 122}, "ceiling_on_the_forward_rate_at_300_°C": {"log10_per_s_in_100_Pa_of_N2": {"ωB97M-V": -49.8, "PBE0-D3(BJ)": -51.4, "r²SCAN-D4": -56.3, "ωB97M(2)": -53.0, "CCSD(T)": -52.5}, "in_ωB97M-V": {"at_high_pressure": {"log10_per_s": -48.2, "Arrhenius_energy_kJ_per_mol": 704, "log10_of_the_prefactor_per_s": 15.9}, "log10_of_the_share_of_10_Pa_of_this_reactant_that_this_step_alone_would_split_at_equilibrium": -27.1}}}], "these_channels_together": {"conditions": "10 Pa of the vapour in 100 Pa of N2. In ωB97M-V at 300 °C the fastest is WOF2 → WOF + F, which has only a ceiling. It's for single molecules, with no oligomer counted.", "fastest_of_them_at_300_°C": "the same in every method", "log10_of_the_ceiling_on_the_forward_rate_per_s": {"100 °C": {"ωB97M-V": -67.4, "PBE0-D3(BJ)": -63.8, "r²SCAN-D4": -67.4, "ωB97M(2)": -67.6, "CCSD(T)": -67.1}, "200 °C": {"ωB97M-V": -50.4, "PBE0-D3(BJ)": -47.5, "r²SCAN-D4": -50.4, "ωB97M(2)": -50.5, "CCSD(T)": -50.1}, "300 °C": {"ωB97M-V": -39.3, "PBE0-D3(BJ)": -37.0, "r²SCAN-D4": -39.3, "ωB97M(2)": -39.4, "CCSD(T)": -39.1}, "400 °C": {"ωB97M-V": -31.6, "PBE0-D3(BJ)": -29.7, "r²SCAN-D4": -31.6, "ωB97M(2)": -31.7, "CCSD(T)": -31.5}}, "spread_across_methods_in_powers_of_ten": {"100 °C": 3.8, "200 °C": 2.9, "300 °C": 2.4, "400 °C": 2.0}, "°C_at_which_the_ceiling_on_the_forward_rate_reaches_0.01_per_s": {"ωB97M-V": "over 800", "PBE0-D3(BJ)": "over 800", "r²SCAN-D4": "over 800", "ωB97M(2)": "over 800", "CCSD(T)": "over 800"}, "°C_at_which_WOF2 → WOF + F_alone_would_split_1%_of_10_Pa_of_its_reactant_at_equilibrium": {"ωB97M-V": "over 800", "PBE0-D3(BJ)": "over 800", "r²SCAN-D4": "over 800", "ωB97M(2)": "over 800", "CCSD(T)": "over 800"}}, "species": [{"species": "WOF2", "spin_in_ωB97M-V": "singlet", "spins_relaxed_in_DFT": ["singlet", "triplet"], "other_low_spins'_electronic_energies_over_it_kJ_per_mol": {"triplet": {"ωB97M-V": 24.2, "PBE0-D3(BJ)": 10.1, "r²SCAN-D4": 18.1, "ωB97M(2)": 30.5}}, "in_PBE0-D3(BJ)": {"ligands": [{"ligand": "F", "count": 2, "distances_Å": {"W–F": [1.832]}, "summed_bond_order": 0.82, "intrinsic_charge_e": -0.46}, {"ligand": "O", "count": 1, "distances_Å": {"W–O": [1.666]}, "summed_bond_order": 2.08, "intrinsic_charge_e": -0.51}], "centre's_charge_e": {"intrinsic": 1.43, "Bader": 2.17}, "dipole_moment_D": 1.37, "highest_filled_level_eV": -7.03, "orbital_gap_eV": 3.88, "zero_point_energy_kJ_per_mol": 18.3, "entropy_at_298_K_J_per_mol_K": 310, "atoms_Å": "W 0.000 0.000 0.000; F 0.604 -0.658 1.600; F -1.394 -0.538 -1.061; O 0.859 1.301 -0.586"}}, {"species": "WOF", "spin_in_ωB97M-V": "quartet", "spins_relaxed_in_DFT": ["doublet", "quartet"], "other_low_spins'_electronic_energies_over_it_kJ_per_mol": {"broken-symmetry doublet": {"ωB97M-V": 41.1, "PBE0-D3(BJ)": 52.1, "r²SCAN-D4": 33.1, "ωB97M(2)": 48.4}}, "in_PBE0-D3(BJ)": {"ligands": [{"ligand": "F", "count": 1, "distances_Å": {"W–F": [1.888]}, "summed_bond_order": 0.67, "intrinsic_charge_e": -0.56}, {"ligand": "O", "count": 1, "distances_Å": {"W–O": [1.686]}, "summed_bond_order": 2.04, "intrinsic_charge_e": -0.58}], "centre's_charge_e": {"intrinsic": 1.13, "Bader": 1.64}, "atoms_Å": "W 0.000 0.000 0.000; F 1.305 1.147 0.739; O -1.161 -0.156 -1.213"}}, {"species": "F", "spin_in_ωB97M-V": "doublet"}, {"species": "WF2", "spin_in_ωB97M-V": "triplet", "spins_relaxed_in_DFT": ["singlet", "triplet", "quintet"], "other_low_spins'_electronic_energies_over_it_kJ_per_mol": {"quintet": {"ωB97M-V": 43.4, "PBE0-D3(BJ)": 2.1, "r²SCAN-D4": -11.5, "ωB97M(2)": 38.1}, "broken-symmetry singlet": {"ωB97M-V": 34.8, "PBE0-D3(BJ)": 23.1, "r²SCAN-D4": -13.2, "ωB97M(2)": 36.4}}, "in_PBE0-D3(BJ)": {"ligands": [{"ligand": "F", "count": 2, "distances_Å": {"W–F": [1.815]}, "summed_bond_order": 0.93, "intrinsic_charge_e": -0.43}], "centre's_charge_e": {"intrinsic": 0.85, "Bader": 1.33}, "atoms_Å": "W 0.000 0.000 0.000; F 0.242 1.571 0.875; F -0.242 -1.571 -0.875"}}, {"species": "O", "spin_in_ωB97M-V": "triplet", "other_low_spins'_electronic_energies_over_it_kJ_per_mol": {"broken-symmetry singlet": {"ωB97M-V": 85.8, "PBE0-D3(BJ)": 72.3, "r²SCAN-D4": 61.5, "ωB97M(2)": 87.5}}}], "relaxed_again_in_plane_waves": {"method": "From the same search, relaxed in rev-vdW-DF2 with the spin held, and with vibrations by finite differences. Its entropy is harmonic, at 1 bar, with softer modes raised to 50 cm⁻¹.", "species": [{"species": "WOF2", "in_rev-vdW-DF2": {"spin": "singlet", "entropy_at_298_K_J_per_mol_K": 310, "wavenumbers_cm⁻¹_(imaginary_as_negative)": "129 175 271 704 718 1050"}, "other_low_spins'_electronic_energies_over_it_kJ_per_mol": {"triplet": {"rev-vdW-DF2": 34.1, "r²SCAN+rVV10": 18.8, "optB88-vdW": 33.0, "RPBE": 18.9}}, "the_singlet_was_relaxed_as_a_closed_shell_and_its_energy_has_opposed_spins_in": ["r²SCAN+rVV10", "RPBE"]}]}, "notes_on_the_results": {"doubts": ["The fastest channel, WOF2 → WOF + F, needs a change of spin, so its real rate may be lower by many powers of ten.", "ωB97M-V's energy of WOF2 → WF2 + O is 31 kJ/mol below CCSD(T)'s 747 (both electronic), so the main value is unsure.", "The DFT code warned of WF2 in r²SCAN-D4 (unstable start), so that method's value is less sure.", "WF2 has a degenerate ground state, whose spin–orbit lowering (about 15 kJ/mol to first order) is treated only roughly, and may be off by half or more. Every method shares that error.", "The methods disagree on the spin of WF2: the quintet is lower in r²SCAN-D4. Every value is for the triplet.", "The methods disagree on the spin of WF2: the broken-symmetry singlet is lower in r²SCAN-D4. Every value is for the triplet."]}, "run_times": ["search over shapes, conformers and spins, with the learned potential OrbMol-v2, 3 runs (3 to 4 atoms): 13 to 24 s each on 4 vCPUs (AMD EPYC, Intel Xeon).", "rev-vdW-DF2 relaxations and vibrations in plane waves, in the DFT code (4 atoms): 1,142 s on 8 vCPUs (AMD EPYC).", "single points in four functionals in plane waves, in the DFT code, 9 runs (1 to 4 atoms): 52 to 399 s each on 8 vCPUs (AMD EPYC, Intel Xeon).", "PBE0-D3(BJ) relaxations and vibrations, in the DFT code, 5 runs (1 to 4 atoms): 5 to 1,655 s each on 4 vCPUs (AMD EPYC).", "single points in four functionals, with PBE0's charges and bond orders, in the DFT code, 10 runs (1 to 4 atoms): 4 to 237 s each on 4 vCPUs (AMD EPYC).", "survey of the ways to fall apart, with the learned potential OrbMol-v2 (4 atoms): 23 s on 4 vCPUs (AMD EPYC).", "PBE0 single points without and with spin–orbit coupling, in the DFT code, 5 runs (1 to 4 atoms): 4 to 47 s each on 4 vCPUs (AMD EPYC).", "CCSD(T) in a triple-zeta basis, and MP2 in a quadruple-zeta one, in the DFT code, 3 runs (3 to 4 atoms): 28 to 53 s each on 8 vCPUs (AMD EPYC).", "CCSD(T) in a triple-zeta basis, and MP2 in a quadruple-zeta one, in the DFT code, 2 runs (1 atoms): 3 to 4 s each on 4 vCPUs (AMD EPYC)."]}